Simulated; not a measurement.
{"formula": "La8Ir3Te4Se", "space_group": "R-3m", "property": "electric field gradients and quadrupole couplings", "method": {"name": "r²SCAN+rVV10", "program": "dft", "known_error": "These runs use the DFT code's usual PAW data, as the ground state did."}, "notes": ["The gradients are for atoms at rest. Vzz is the tensor's principal value of largest size. A coupling is the size of eQVzz/h, for the isotope's tabulated quadrupole moment Q (Stone, IAEA, INDC(NDS)-0833, 2021). A site's number counts its element's sites in the structure's order.", "Spin–orbit coupling is left out, which can move the gradients at and beside Ir and Te. In our tests it moved some heavy elements' by next to nothing, and Bi's in Bi₂Se₃ by over half.", "The gradients are those of the magnetic state, whose order, uneven filling of the orbitals or slight distortion can give a site a gradient or an asymmetry that the structure's symmetry forbids. Where it makes a site's atoms differ, the largest is given. An NQR line leaves out the hyperfine field of that order, which would split it."], "caution": "Some of these results are doubtful; see the notes after them.", "structure": {"cell": {"a": 8.651, "c": 22.647}, "sites": [["La", "6c", 0, 0, 0.2368], ["La", "18h", 0.159, 0.841, 0.0958], ["Ir", "9d", 0.5, 0, 0.5], ["Te", "3a", 0, 0, 0], ["Te", "9e", 0.5, 0, 0], ["Se", "3b", 0, 0, 0.5]], "relaxed_in": "r²SCAN+rVV10", "starting_structure": "a calculated one from the Alexandria database"}, "values": {"sites": {"La1": {"Vzz_1e21_V_per_m2": -4.26, "asymmetry": 0.0, "isotope": "139La", "quadrupole_coupling_size_MHz": 21.2, "highest_NQR_line_MHz": 4.55}, "La2": {"Vzz_1e21_V_per_m2": 2.73, "asymmetry": 0.46, "isotope": "139La", "quadrupole_coupling_size_MHz": 13.6, "highest_NQR_line_MHz": 2.85}, "Ir": {"Vzz_1e21_V_per_m2": -8.74, "asymmetry": 0.43, "Vzz_axis": "at 72° to its shortest bond (to La)", "isotope": "191Ir", "quadrupole_coupling_size_MHz": 172, "highest_NQR_line_MHz": 88.8}, "Te1": {"Vzz_1e21_V_per_m2": 2.92, "asymmetry": 0.0}, "Te2": {"Vzz_1e21_V_per_m2": 6.44, "asymmetry": 0.92}, "Se": {"Vzz_1e21_V_per_m2": 0.67, "asymmetry": 0.0}}}, "ground_state": {"method": "r²SCAN+rVV10", "program": "dft", "energy_above_hull_meV_per_atom": 17, "magnetic_order": "ferromagnetic", "kind_of_order_is_decided_in_this_method": false}, "notes_on_the_results": {"notes": ["By Löwdin's projections in the DFT code, Ir's d orbitals hold 8.17 electrons, and dxy + dx²−y² − (dxz + dyz)/2 − dz² is −0.08, with z along the axis of Vzz. These counts move charge from anions to cations, so they compare only between sites with like neighbours, and to about 0.03 electron. A positive imbalance makes Vzz more positive, but uneven p orbitals, which aren't counted, often outweigh it.", "The gradient at Ir is less sure than the known error says.", "At La1, La2, Te1, Te2 and Se, a coarser mesh of k-points may change the gradient by up to a quarter, or by 0.04 × 10²¹ V/m² where it is small.", "Where the asymmetry is near 1, Vzz's sign and axis say little.", "The remaining notes are on the crystal's structure and ground state.", "DFT often gives a metal weak moments that the real one lacks, so this one's may not be real."]}, "run_times": {"this_property": ["r²SCAN+rVV10 single point with electric field gradients (16 atoms, 432 k-points, spin-polarised): 2.0 min on 16 vCPUs (Intel Xeon).", "r²SCAN+rVV10 single point with electric field gradients on a coarser k-mesh as a check (16 atoms, 6×6×6 k-mesh, spin-polarised): 8.6 min on 4 vCPUs (Intel Xeon).", "r²SCAN+rVV10 single point (16 atoms, 448 k-points, spin-polarised): 1.9 min on 16 vCPUs (AMD EPYC).", "Together these used 97 vCPU-minutes."]}}